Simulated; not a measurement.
{"formula": "BaPd2InSb", "space_group": "P4/nmm", "property": "electric field gradients and quadrupole couplings", "method": {"name": "r²SCAN+rVV10", "program": "our DFT code", "known_error": "In our tests on 74 crystals, 83 quadrupole couplings of various elements lay typically 10% from the measured ones, and within 25% four times in five, though small ones can be far off."}, "notes": ["The gradients are for atoms at rest. Vzz is the tensor's principal value of largest size. A coupling is the size of eQVzz/h, for the isotope's tabulated quadrupole moment Q (Stone, IAEA, INDC(NDS)-0833, 2021). A site's number counts its element's sites in the structure's order.", "Spin–orbit coupling is left out, which can move the gradients at and beside In and Sb. In our tests it moved some heavy elements' by next to nothing, and Bi's in Bi₂Se₃ by over half."], "caution": "Some of these results are doubtful; see the notes after them.", "values": {"sites": {"Ba": {"Vzz_1e21_V_per_m2": -1.04, "asymmetry": 0.0, "isotope": "137Ba", "quadrupole_coupling_size_MHz": 5.96, "highest_NQR_line_MHz": 2.98}, "Pd1": {"Vzz_1e21_V_per_m2": 7.82, "asymmetry": 0.0, "isotope": "105Pd", "quadrupole_coupling_size_MHz": 125, "highest_NQR_line_MHz": 37.4}, "Pd2": {"Vzz_1e21_V_per_m2": -1.03, "asymmetry": 0.0, "isotope": "105Pd", "quadrupole_coupling_size_MHz": 16.4, "highest_NQR_line_MHz": 4.93}, "In": {"Vzz_1e21_V_per_m2": -5.61, "asymmetry": 0.0, "isotope": "115In", "quadrupole_coupling_size_MHz": 105, "highest_NQR_line_MHz": 17.4}, "Sb": {"Vzz_1e21_V_per_m2": -20.0, "asymmetry": 0.0, "Vzz_axis": "along c", "isotope": "121Sb", "quadrupole_coupling_size_MHz": 263, "highest_NQR_line_MHz": 78.8}}}, "structure": {"origin_choice": 2, "cell": {"a": 4.849, "c": 10.352}, "sites": [["Ba", "2c", 0.25, 0.25, 0.2449], ["Pd", "2a", 0.75, 0.25, 0], ["Pd", "2c", 0.25, 0.25, 0.6193], ["In", "2c", 0.25, 0.25, 0.883], ["Sb", "2b", 0.75, 0.25, 0.5]], "relaxed_in": "r²SCAN+rVV10", "starting_structure": "a calculated one from the Open Quantum Materials Database"}, "ground_state": {"method": "r²SCAN+rVV10", "program": "our DFT code", "energy_above_hull_meV_per_atom": 115, "magnetic_order": "none"}, "notes_on_the_results": {"notes": ["By Löwdin's projections, Sb's p orbital along the axis of Vzz holds 1.24 electrons, and the two across it 1.05 each on average. These counts move charge from anions to cations, so they compare only between sites with like neighbours, and to about 0.03 electron. In our tests an imbalance of under 0.2 electron followed the gradient poorly.", "The gradient at Pd1 and Pd2 is what is left of large parts that cancel. In our repeats of gradients over 0.3 × 10²¹ V/m² that passed our other checks, our DFT code's and VASP's sizes differed by over a quarter at 3 of 36 sites of Pd and 12 of 55 of Pt.", "At Ba, Pd1, Pd2 and In, a coarser mesh of k-points may change the gradient by up to a quarter, or by 0.04 × 10²¹ V/m² where it is small."]}, "run_times": {"this_property": ["Our DFT code, r²SCAN+rVV10 single point with electric field gradients, 2 runs (10 atoms): 15 s (768 k-points) and 30 s (1,620 k-points) on 16 vCPUs (Intel Xeon).", "Our DFT code, r²SCAN+rVV10 single point (10 atoms, 384 k-points): 38 s on 4 vCPUs (Intel Xeon).", "Together these used 15 vCPU-minutes."]}}